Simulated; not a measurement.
{"formula": "Pr2Co15Al2", "space_group": "R-3m", "property": "orbital make-up of the electronic states", "method": {"name": "r²SCAN, with Löwdin's projections of the states", "program": "our DFT code", "known_error": "In our tests on 61 crystals, our DFT code and VASP agreed within 0.05 eV on a centre and 1 point on a share nine times in ten, but another choice of orbitals often changes a share by 10 to 60% of itself, and typically moves a centre by 0.1 eV, or by 0.3 for an early metal's d and 0.7 for a metal's p."}, "notes": ["Our DFT code projects the states on free atoms' orbitals, made orthogonal by Löwdin's method, and our own script averages over energy, so counts and shares are approximate.", "A shell's centre is the mean energy of the middle 80% of its filled states, over all its element's atoms, and its marks are the means around their 10% and 90% points. Its count includes its share of the bonds, so a formally empty shell has one too.", "Energies are from the Fermi level, and states are counted down to −12 eV, or −17 for Pr 5d and Al 3p. A shell may have gaps between its marks, so its centre is a mean and needn't be a level. Weight in a distant band can pull a mark far out, and the centre too.", "Densities of states are of both spins, and are converged to about 5%, except beside narrow peaks and in dips. Those at the Fermi level are averaged over about 0.1 eV, so beside a steep edge they take in its tail.", "The rest of the states lies in shells that aren't named, such as most elements' outer s, or in no orbital, as between the atoms. Most metals' empty p shells aren't projected on, so their neighbours' counts and shares take in part of that weight.", "The d shell of Pr is wide enough to take in part of the neighbours' states, so its weight in the filled states and at the Fermi level can be too high.", "The remaining notes are on the crystal's structure and ground state.", "Pr is calculated as trivalent, with its 4f electrons held in the core, so their moment and levels are left out. Its PAW file is pslibrary's, regenerated with an added f projector that was set by agreement with VASP.", "r²SCAN puts the magnetic metals Cr, Fe and Co too low in energy beside many of their compounds, so one that has been made can seem unstable, most of all where that element is among its competing phases.", "r²SCAN can give a metal moments that are too large, or that the real one lacks, and can choose the wrong order."], "values": {"filled_shells": {"Pr 5d": {"electrons_per_atom": 2.6, "centre_eV": -2.64, "lower_mark_eV": -5.1, "upper_mark_eV": -0.6}, "Co 3d": {"electrons_per_atom": 7.8, "centre_eV": -2.63, "lower_mark_eV": -4.5, "upper_mark_eV": -0.9}, "Al 3p": {"electrons_per_atom": 2.5, "centre_eV": -4.33, "lower_mark_eV": -7.1, "upper_mark_eV": -1.1}}, "states_at_the_fermi_level_per_eV_per_atom": 0.67, "mean_states_per_eV_per_atom_in_ranges_from_the_fermi_level": {"−1.5 to 0 eV": 0.95, "−0.3 to 0 eV": 0.76, "0 to 0.3 eV": 0.68, "0 to 1.5 eV": 1.02}, "shares_at_the_fermi_level_percent": {"Co 3d": 77, "Pr 5d": 7, "Al 3p": 4, "the rest": 12}, "states_at_the_fermi_level_per_eV_per_atom_of_its_element": {"Pr 5d": 0.42, "Co 3d": 0.65, "Al 3p": 0.27}}, "structure": {"cell": {"a": 8.404, "c": 12.39}, "sites": [["Pr", "6c", 0, 0, 0.3533], ["Co", "9d", 0.5, 0, 0.5], ["Co", "18f", 0.2806, 0, 0], ["Co", "18h", 0.1656, 0.8344, 0.1821], ["Al", "6c", 0, 0, 0.1039]], "relaxed_in": "r²SCAN", "starting_structure": "a calculated one from the Materials Project"}, "ground_state": {"method": "r²SCAN", "program": "our DFT code", "energy_above_hull_meV_per_atom": 61, "magnetic_order_without_4f_moments": "ferromagnetic"}, "notes_on_the_results": {"notes": ["Within 1.5 eV of the Fermi level the density of states, per eV and atom and averaged over about 0.1 eV, is highest (1.56) at +0.75 eV. It stays above half of that from +0.23 to +1.43 eV. Within 1.5 eV of the Fermi level it is lowest (0.62) at +0.10 eV."]}, "run_times": {"this_property": ["Our DFT code, r²SCAN single point with density of states (19 atoms, 6×6×6 k-mesh, 11×11×11 k-mesh for the density of states, spin-polarised): 1.9 min on 16 vCPUs (AMD EPYC)."]}}